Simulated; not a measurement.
{"formula": "Ni3Sn2", "space_group": "Pnma", "property": "surface energy and work function", "of": {"face": "(1 0 1)", "termination": "NiSn, with 2 Ni at 0.38 Å beneath it as cut"}, "method": {"name": "r²SCAN on a slab", "program": "dft", "known_error": "In our r²SCAN tests, work functions were 0.2 eV too low on average and up to 0.7 (37 faces of 16 crystals), and five elements' mean surface energies within 21% of measurement; compounds' are untested."}, "notes": ["The slab has no spin, so any moment that Ni would take up at the face is left out.", "The surface stress is rough: in our test on one face of a metal, it went from 0.8 to 1.9 N/m with the mesh and the thickness.", "The cut breaks 32.4 Ni–Sn (2.48 to 2.88 Å) and 14.4 Ni–Ni (2.63 to 2.65 Å) bonds per nm², for the two new faces together.", "The slab is bare and stoichiometric. A learned potential (PET-OMat) chose its cut and starting positions, from which r²SCAN relaxed it. A reconstruction may have been missed, and no other thickness was tried.", "The values leave out spin–orbit coupling."], "caution": "The crystal's structure or ground state is in some doubt; see the notes after the results.", "structure": {"cell": {"a": 7.094, "b": 5.159, "c": 8.115}, "sites": [["Ni", "4c", 0.0921, 0.25, 0.1277], ["Ni", "8d", 0.2356, 0.5042, 0.876], ["Sn", "4c", 0.4039, 0.25, 0.6407], ["Sn", "4c", 0.4393, 0.25, 0.0963]], "relaxed_in": "r²SCAN", "starting_structure": "a calculated one from the Materials Project", "slab": {"atoms": 40, "thickness_A": 10.7, "surface_cell": {"a": 5.16, "b": 10.78, "gamma": 90.0}}}, "values": {"surface_energy_J_per_m2": 1.47, "work_function_eV": 4.59, "tensile_surface_stress_averaged_over_directions_N_per_m": 2.0, "outer_atoms_move_out_from_slab_middle_A": {"Sn": -0.06, "Ni": -0.19}}, "ground_state": {"method": "r²SCAN", "program": "dft", "energy_above_hull_meV_per_atom": 0, "magnetic_order": "none"}, "notes_on_the_results": {"notes": ["Another cut of this face gives 1.42 J/m².", "The remaining notes are on the crystal's structure and ground state.", "Learned potentials relaxed some other structures of this formula and put them higher, and DFT didn't calculate them, so one may still be lower."]}, "run_times": {"this_property": ["The learned potential PET-OMat, first guess at the structure, which DFT may not use (20 atoms): 7 s on 4 vCPUs (Intel Xeon).", "The learned potential PET-OMat, screening and relaxations of candidate slabs, 3 runs (at most 112 atoms): from 91 s (1 face) to 3.5 min (14 faces) on 16 vCPUs, summing to 6.8 min.", "r²SCAN relaxation in a fixed cell, 5 runs (40 atoms, cell with vacuum): from 36 s (35 k-points, 5 steps) to 79 s (42 k-points, 4 steps) on 16 vCPUs (AMD EPYC), summing to 4.3 min.", "r²SCAN single point, 8 runs: from 37 s (20 atoms, 704 k-points) to 2.0 min (40 atoms, 88 k-points, cell with vacuum) on 16 vCPUs (AMD EPYC), summing to 9.0 min.", "Together these used 5.4 vCPU-hours.", "These runs were for 5 cuts of its faces together."]}}